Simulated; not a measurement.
{"formula": "TaIr3", "space_group": "P6_3/mmc", "property": "relaxed structure and formation energy", "method": {"name": "r²SCAN", "program": "dft", "known_error": "On alloys and other crystals with few anions or none in our tests, it missed measured formation enthalpies by 0.05 eV per atom and volumes by 1.5% on average. Its competing phases and elements may have used any of our builds. Put on one zero, their energies agreed within 0.13 meV per atom in nine of ten, but about one magnetic run in fifty ended in another state."}, "notes": ["A learned potential took the relaxation's first steps, and DFT finished it. No distortion of lower symmetry was looked for, except any that an order of spins or orbitals brings, so the crystal may be unstable against one.", "The values with spin–orbit coupling rest on a further run, with no atom moved. All the others leave it out.", "The hull is built from a list of measured and predicted phases of these elements, in the same method. Most of those were relaxed by a learned potential and then loosely by DFT, which in a few left the potential's cell as it was.", "In our tests the cohesive energies of 22 transition metals missed by 0.4 eV per atom on average, and a compound carries its elements' errors in proportion.", "The states at the Fermi level are averaged over about 0.1 eV.", "The formation energy is relative to bcc Ta and fcc Ir.", "The relaxed crystal is itself among the listed phases, one from the Materials Project."], "values": {"formation_energy_eV_per_atom": -0.736, "energy_above_hull_meV_per_atom": 15, "cohesive_energy_eV_per_atom": 8.07, "band_gap_eV": 0.0, "states_at_fermi_level_per_eV_per_atom": 0.33, "unenhanced_sommerfeld_coefficient_mJ_per_K2_per_mol_of_atoms": 0.78, "density_g_per_cm3": 21.24, "volume_Å3_per_atom": 14.81, "magnetic_order": "none", "formation_energy_with_spin_orbit_eV_per_atom": -0.734, "band_gap_with_spin_orbit_eV": 0.0, "states_at_fermi_level_with_spin_orbit_per_eV_per_atom": 0.34, "dimensions_of_bonding": 3, "is_polar": false, "nearest_neighbours_Å": {"Ir–Ir": 2.73, "Ta–Ir": 2.76}, "neighbours": {"Ta": "12 Ir (6 at 2.76 and 6 at 2.77 Å) [anticuboctahedron]", "Ir": "8 Ir (6 at 2.73 and 2 at 2.81 Å) and 4 Ta (2 at 2.76 and 2 at 2.77 Å) [anticuboctahedron]"}, "shortest_distances_of_other_pairs_Å": {"Ta–Ta": 3.9}, "lowest_mixture_of_other_formulas": [{"formula": "TaIr5", "space_group": "Cmmm", "share_of_atoms": 0.5, "formation_energy_eV_per_atom": -0.46, "structure_is_from": "Alexandria"}, {"formula": "TaIr2", "space_group": "I4_1/amd", "share_of_atoms": 0.5, "formation_energy_eV_per_atom": -0.723, "structure_is_from": "our own calculations"}], "energy_above_that_mixture_meV_per_atom": -145}, "measured": ["Measured on TaIr3 (Pm-3m): density 20.6 g/cm³ (approximate).", "Measured on TaIr3 (Pm-3m): volume 14.67 Å³/atom (diffraction).", "Measured on TaIr3 (Pm-3m): volume 14.70 Å³/atom (diffraction)."], "structure": {"cell": {"a": 5.54, "c": 4.455}, "sites": [["Ta", "2c", "1/3", "2/3", 0.25], ["Ir", "6h", 0.8359, 0.6718, 0.25]], "relaxed_in": "r²SCAN", "before_relaxation": {"source": "a calculated one from the Materials Project", "space_group": "P6_3/mmc", "cell": {"a": 5.552, "c": 4.46}, "sites": [["Ta", "2c", "1/3", "2/3", 0.25], ["Ir", "6h", 0.8359, 0.6718, 0.25]]}}, "notes_on_the_results": {"notes": ["The crystal lies 15 meV per atom above another structure of this formula, a measured one (COD 1538001) in space group Pm-3m. That structure has a formation energy of −0.751 eV per atom and 14.8 Å³ per atom, and is listed with 4 atoms in its primitive cell. On its own mesh of k-points, that structure's gap is zero in r²SCAN.", "No lower state came from starting with parallel spins."]}, "run_times": {"relaxation_and_ground_state": ["The learned potential PET-MAD, first guess at the structure, which DFT may not use (8 atoms): 15 s on 4 vCPUs (Intel Xeon).", "r²SCAN single point, 5 runs (8 atoms): from 7 s (80 k-points, spin-polarised) to 12 s (891 k-points) on 4 vCPUs (AMD EPYC), summing to 46 s.", "r²SCAN relaxation (8 atoms, 441 k-points, 5 steps): 11 s on 4 vCPUs (AMD EPYC).", "r²SCAN single point with band energies (8 atoms, 441 k-points, bands at 166 k-points): 13 s on 4 vCPUs (AMD EPYC).", "r²SCAN single point with density of states (8 atoms, 189 k-points, 1,512-point k-mesh for the density of states): 16 s on 4 vCPUs (AMD EPYC).", "r²SCAN+SOC single point with density of states (8 atoms, 189 k-points, 1,512-point k-mesh for the density of states): 13 s on 16 vCPUs (AMD EPYC).", "Together these used 10 vCPU-minutes."]}}